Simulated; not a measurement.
{"material": "amorphous SiO₂/largely crystalline HfO₂ with an oxide layer of 50% Li and 50% Sc", "family": "dipole layers between amorphous silica and largely crystalline hafnia", "design": {"dopant": "Sc", "codopant": "Li", "share": 50}, "added_cations_1e14_per_cm2": {"Li": 3.63, "Sc": 3.63}, "method": "Learned potentials made this structure. NEP89 quenched the two films, and PET-MAD relaxed them, and then, with every mass set to 25 u, melted the middle of the stack at 5000 K, held it at 3200 K for 4.5 ps, cooled it to 1400 K in 9 ps and then to 100 K, and relaxed it. r²SCAN at 500 eV (PAW, Γ point, dipole correction) then relaxed it for up to 12 steps, towards 0.12 eV/Å. Atoms tagged 0 stayed where the potentials put them, and those tagged 2 moved as one body. The undoped stacks' and crystalline oxides' values were calculated beforehand in the DFT code, with the same PAW files. A threshold shift is the vacuum step of a blank, which is the same stack with a layer of HfO₂, less this stack's.", "check_against_measurements": "This method missed its check: for six elements, differences between mean shifts were 0.32 V off, where 0.25 was allowed and predicting no change gives 0.44. That supports a large change's direction, and not its size. The other quantities are unchecked. No measured shift was compared for Li. Measured with Sc alone, in other stacks: −0.05 V for a whole film of its oxide, with fixed charge taken out (Adachi et al., ECS Transactions 11(4), 157, 2007).", "limits": "There is no silicon channel, gate metal or fixed charge, and the layer was put at the interface by hand. The potentials have no explicit long-range electrostatics. PET-MAD's energies favour large dipoles more than r²SCAN's do, so it probably exaggerates differences between layers. The slab's free faces can set its gap. The melt's height is fixed by an assumed volume for each oxide, which the added thickness mostly repeats.", "note": "This is one small glass. Its step scatters from glass to glass by 0.6 to 1.2 V, depending on the layer, so only the mean of many is a prediction. A state's shares are as the DFT code divides it among the atoms, and another division would give other shares.", "zero_of_the_shifts": "The blank only adds HfO₂ to HfO₂, which should shift nothing, yet its vacuum step lies 0.26 ± 0.05 V from that of the stack with no layer, for an unknown cause. So the zero of these shifts is unsure by about that much, and those from the blank were mostly more negative than the measured ones.", "threshold_shift_of_all_cells_V": {"mean": -0.654, "standard_error": 0.082, "cells": 128, "mean_from_the_stack_with_no_layer": -0.389}, "r2SCAN": {"vacuum_step_hafnia_less_silica_eV": -1.197, "slab_gap_eV": 4.213, "highest_filled_state_shares": {"O": 0.95, "Si": 0.0, "Hf": 0.05, "Sc": 0.0, "Li": 0.0}, "lowest_empty_state_shares": {"O": 0.22, "Si": 0.01, "Hf": 0.02, "Sc": 0.74, "Li": 0.0}, "threshold_shift_V": -0.347, "largest_force_left_eV_per_angstrom": 0.093, "dopants": {"Li": {"effective_coordination_number": 2.81, "oxygen_bond_angstrom": 1.945, "share_of_its_oxygens_on_Si": 0.5, "share_of_its_oxygens_on_Hf": 0.6}, "Sc": {"effective_coordination_number": 4.89, "oxygen_bond_angstrom": 2.074, "share_of_its_oxygens_on_Si": 0.4, "share_of_its_oxygens_on_Hf": 0.8}}, "Si_O_Si_bridges": 41, "oxygens_on_one_Si": 14, "O_O_bonds": 0}, "structure_from_the_learned_potentials": {"cell_angstrom": [10.5, 10.5, 28.0], "elements": "O Si Si Si O O O Si O O O O O O O Si O O Si Si O O Si O O Si O O Si O Si O Si O Si O O O Si O O O O O Si Si O O O Si O O O O Si O O Si O O O O O Si O Si O Si Si Si O O O O O Hf O Hf O O Hf Hf Hf Hf Hf O O O Hf O O O O Hf O Hf O O O O O O O O O O O O O Hf O Hf Hf O Hf Hf O O O O Hf Hf O O O Hf O O Hf O Hf Hf Hf O O O Hf O O O O Hf O O O Sc O Li O O O O Li O Sc Sc O Li Sc Li", "tags": "1110101001101010110001001000111010000111111011110110101010000101001110101111211111112121212222212212122212221221222111112111222111222211221221211111111111111111", "positions_angstrom": [[2.556, 8.586, 10.802], [6.017, 10.152, 9.813], [2.714, 6.024, 14.441], [6.634, 8.382, 7.375], [0.102, 8.028, 17.224], [3.826, 2.789, 8.69], [5.555, 1.251, 12.862], [9.465, 2.589, 8.143], [0.504, 2.255, 7.679], [8.683, 5.711, 12.845], [10.126, 7.144, 10.964], [0.215, 10.23, 7.636], [4.407, 10.146, 9.569], [9.564, 5.928, 5.955], [6.36, 9.735, 11.358], [0.152, 10.073, 6.001], [7.269, 3.572, 10.822], [6.669, 1.159, 9.65], [8.408, 1.641, 5.706], [4.251, 2.934, 7.15], [5.741, 6.997, 7.377], [3.166, 2.15, 13.548], [5.97, 5.375, 7.298], [7.142, 5.053, 6.234], [5.997, 5.788, 11.414], [5.689, 0.572, 5.968], [8.088, 7.968, 6.832], [10.138, 7.206, 8.266], [7.754, 2.068, 10.483], [3.322, 6.521, 13.009], [6.924, 5.072, 10.28], [8.391, 1.663, 7.341], [3.298, 3.353, 10.101], [6.766, 9.087, 8.817], [2.854, 0.858, 6.014], [1.548, 0.157, 5.341], [4.211, 0.313, 5.298], [1.639, 0.412, 9.765], [9.776, 6.355, 9.578], [6.782, 4.428, 14.386], [2.901, 4.99, 10.315], [1.167, 2.153, 15.341], [1.707, 2.979, 10.429], [4.683, 4.481, 6.851], [10.148, 6.272, 12.332], [2.947, 10.061, 10.377], [8.854, 5.463, 15.524], [9.181, 2.242, 9.692], [3.076, 2.492, 6.089], [6.368, 3.91, 15.964], [0.308, 5.091, 9.487], [6.43, 4.784, 8.733], [8.261, 5.928, 9.88], [9.149, 4.119, 7.746], [8.397, 4.759, 14.142], [2.651, 0.53, 7.624], [1.954, 7.044, 15.45], [9.586, 7.378, 6.732], [9.504, 0.503, 5.307], [8.792, 3.213, 5.307], [6.974, 1.133, 5.117], [4.28, 2.819, 11.242], [6.045, 9.573, 6.462], [4.076, 1.632, 12.36], [5.433, 1.809, 7.004], [8.686, 4.574, 6.252], [7.996, 1.269, 11.869], [6.837, 0.309, 12.511], [1.294, 4.545, 10.618], [1.196, 0.878, 8.258], [7.212, 2.747, 16.753], [10.424, 8.464, 5.835], [10.08, 2.89, 17.218], [6.881, 0.125, 16.994], [1.477, 2.6, 19.199], [8.852, 6.763, 17.234], [10.286, 1.308, 21.068], [3.081, 4.085, 18.793], [5.114, 7.967, 19.25], [8.649, 7.971, 19.032], [5.206, 1.531, 17.402], [8.56, 1.442, 17.676], [0.338, 8.332, 15.068], [6.791, 9.21, 18.75], [6.786, 5.087, 22.456], [2.221, 3.592, 17.035], [5.037, 9.039, 22.821], [8.617, 5.337, 18.619], [5.037, 7.671, 21.35], [3.708, 5.73, 17.871], [3.281, 3.836, 20.87], [6.785, 6.555, 21.062], [10.289, 3.836, 20.873], [10.285, 5.085, 22.459], [3.283, 1.307, 21.065], [10.364, 9.384, 18.753], [5.032, 3.79, 22.821], [1.538, 9.036, 22.822], [3.376, 1.19, 16.75], [10.284, 6.555, 21.066], [4.825, 2.801, 18.896], [1.537, 3.789, 22.833], [1.534, 0.978, 22.883], [8.535, 0.982, 22.882], [8.839, 8.184, 15.473], [8.532, 6.234, 22.88], [6.792, 3.834, 20.873], [5.036, 0.98, 22.875], [6.804, 7.836, 17.191], [5.036, 2.421, 21.349], [6.793, 9.084, 20.867], [0.2, 3.969, 15.577], [1.535, 7.67, 21.348], [1.534, 6.232, 22.88], [8.536, 7.672, 21.348], [3.405, 9.251, 18.792], [5.018, 3.022, 15.835], [9.37, 3.483, 14.144], [1.475, 5.259, 19.206], [5.042, 10.489, 18.75], [10.285, 10.332, 22.453], [1.423, 1.568, 17.366], [1.078, 9.77, 14.141], [8.5, 10.448, 19.038], [3.287, 6.556, 21.066], [6.788, 10.336, 22.452], [10.288, 9.085, 20.866], [1.72, 10.432, 18.621], [10.232, 4.213, 18.822], [1.627, 7.996, 19.247], [1.535, 2.423, 21.357], [8.537, 2.425, 21.355], [3.284, 10.332, 22.452], [8.54, 3.79, 22.831], [3.536, 8.219, 17.117], [0.186, 5.482, 17.079], [3.284, 5.085, 22.457], [6.789, 1.307, 21.062], [8.629, 2.666, 19.247], [5.037, 6.232, 22.883], [8.539, 9.039, 22.823], [5.002, 6.816, 16.702], [3.285, 9.084, 20.865], [1.826, 4.651, 14.49], [4.156, 5.538, 15.117], [3.091, 3.07, 15.243], [0.318, 7.207, 13.419], [3.239, 6.892, 11.026], [6.289, 5.201, 16.911], [7.342, 10.107, 13.828], [3.257, 0.381, 11.767], [10.205, 0.33, 17.189], [1.615, 8.76, 12.468], [5.763, 7.525, 14.775], [7.093, 9.001, 15.365], [1.806, 6.687, 17.698], [0.65, 4.999, 12.024], [1.53, 1.012, 13.852], [5.33, 6.175, 13.342], [7.1, 4.282, 19.031]]}, "structure_after_r2SCAN": {"cell_angstrom": [10.5, 10.5, 28.0], "elements": "O Si Si Si O O O Si O O O O O O O Si O O Si Si O O Si O O Si O O Si O Si O Si O Si O O O Si O O O O O Si Si O O O Si O O O O Si O O Si O O O O O Si O Si O Si Si Si O O O O O Hf O Hf O O Hf Hf Hf Hf Hf O O O Hf O O O O Hf O Hf O O O O O O O O O O O O O Hf O Hf Hf O Hf Hf O O O O Hf Hf O O O Hf O O Hf O Hf Hf Hf O O O Hf O O O O Hf O O O Sc O Li O O O O Li O Sc Sc O Li Sc Li", "tags": "1110101001101010110001001000111010000111111011110110101010000101001110101111211111112121212222212212122212221221222111112111222111222211221221211111111111111111", "positions_angstrom": [[2.693, 8.703, 10.894], [6.088, 10.163, 9.834], [3.345, 6.134, 14.507], [6.634, 8.382, 7.375], [0.819, 8.14, 17.3], [3.826, 2.789, 8.69], [5.74, 1.198, 12.813], [9.465, 2.589, 8.143], [0.504, 2.255, 7.679], [9.161, 5.888, 12.984], [10.235, 7.254, 10.941], [0.215, 10.23, 7.636], [4.479, 10.243, 9.606], [9.564, 5.928, 5.955], [6.492, 9.688, 11.35], [0.152, 10.073, 6.001], [7.386, 3.551, 10.79], [6.758, 1.152, 9.67], [8.408, 1.641, 5.706], [4.251, 2.934, 7.15], [5.741, 6.997, 7.377], [3.568, 2.364, 13.557], [5.97, 5.375, 7.298], [7.142, 5.053, 6.234], [6.267, 5.806, 11.442], [5.689, 0.572, 5.968], [8.088, 7.968, 6.832], [10.138, 7.206, 8.266], [7.86, 2.042, 10.489], [3.932, 6.637, 13.08], [7.056, 5.047, 10.246], [8.391, 1.663, 7.341], [3.461, 3.418, 10.115], [6.766, 9.087, 8.817], [2.854, 0.858, 6.014], [1.548, 0.157, 5.341], [4.211, 0.313, 5.298], [1.676, 0.466, 9.774], [9.882, 6.378, 9.61], [7.45, 4.486, 14.501], [3.137, 5.073, 10.227], [1.852, 2.289, 15.465], [1.894, 3.1, 10.577], [4.683, 4.481, 6.851], [10.541, 6.536, 12.358], [3.02, 10.176, 10.406], [9.524, 5.586, 15.63], [9.271, 2.209, 9.686], [3.076, 2.492, 6.089], [7.05, 3.963, 16.056], [0.448, 5.138, 9.563], [6.43, 4.784, 8.733], [8.388, 5.883, 9.847], [9.149, 4.119, 7.746], [9.035, 4.885, 14.258], [2.651, 0.53, 7.624], [2.584, 7.191, 15.46], [9.586, 7.378, 6.732], [9.504, 0.503, 5.307], [8.792, 3.213, 5.307], [6.974, 1.133, 5.117], [4.533, 2.872, 11.168], [6.045, 9.573, 6.462], [4.308, 1.726, 12.318], [5.433, 1.809, 7.004], [8.686, 4.574, 6.252], [8.157, 1.226, 11.848], [7.018, 0.25, 12.495], [1.544, 4.692, 10.64], [1.196, 0.878, 8.258], [7.919, 2.822, 16.851], [10.424, 8.464, 5.835], [10.804, 2.999, 17.318], [7.624, 0.196, 17.071], [2.253, 2.712, 19.282], [9.572, 6.879, 17.341], [11.075, 1.413, 21.153], [3.838, 4.189, 18.878], [5.876, 8.065, 19.337], [9.402, 8.073, 19.124], [5.934, 1.602, 17.478], [9.307, 1.534, 17.773], [0.969, 8.476, 15.132], [7.542, 9.3, 18.836], [7.575, 5.192, 22.542], [2.997, 3.678, 17.115], [5.826, 9.144, 22.906], [9.362, 5.437, 18.701], [5.827, 7.776, 21.436], [4.417, 5.825, 17.927], [4.071, 3.942, 20.956], [7.575, 6.66, 21.147], [11.078, 3.942, 20.959], [11.075, 5.191, 22.545], [4.073, 1.413, 21.151], [11.133, 9.491, 18.837], [5.822, 3.895, 22.906], [2.328, 9.141, 22.908], [4.11, 1.248, 16.827], [11.074, 6.661, 21.152], [5.582, 2.898, 18.95], [2.327, 3.894, 22.918], [2.324, 1.084, 22.968], [9.325, 1.087, 22.967], [9.499, 8.34, 15.567], [9.321, 6.339, 22.965], [7.582, 3.94, 20.959], [5.826, 1.085, 22.96], [7.533, 7.907, 17.279], [5.826, 2.526, 21.435], [7.582, 9.189, 20.953], [0.861, 4.077, 15.66], [2.324, 7.776, 21.433], [2.324, 6.338, 22.966], [9.326, 7.778, 21.434], [4.16, 9.339, 18.873], [5.717, 3.064, 15.882], [10.043, 3.636, 14.197], [2.231, 5.368, 19.273], [5.796, 10.583, 18.841], [11.075, 10.438, 22.539], [2.187, 1.672, 17.455], [1.606, 9.984, 14.269], [9.25, 10.548, 19.127], [4.077, 6.662, 21.151], [7.577, 10.441, 22.538], [11.077, 9.19, 20.952], [2.484, 10.529, 18.711], [10.984, 4.319, 18.91], [2.394, 8.095, 19.323], [2.324, 2.529, 21.442], [9.327, 2.53, 21.44], [4.074, 10.437, 22.538], [9.33, 3.896, 22.917], [4.281, 8.303, 17.189], [0.915, 5.58, 17.151], [4.074, 5.19, 22.543], [7.579, 1.412, 21.148], [9.394, 2.768, 19.337], [5.827, 6.338, 22.968], [9.328, 9.144, 22.909], [5.731, 6.888, 16.78], [4.074, 9.189, 20.951], [2.443, 4.78, 14.557], [4.777, 5.604, 15.175], [3.78, 3.206, 15.292], [0.752, 7.551, 13.352], [3.538, 7.04, 11.177], [6.953, 5.242, 17.012], [7.578, 10.07, 13.802], [3.318, 0.57, 11.765], [10.963, 0.444, 17.302], [1.848, 9.076, 12.537], [6.443, 7.552, 14.884], [7.724, 9.091, 15.448], [2.532, 6.785, 17.765], [1.102, 5.317, 12.057], [1.965, 1.248, 13.922], [5.912, 6.272, 13.399], [7.878, 4.305, 19.086]]}, "run_times": ["melt and quench of 2 cells with the learned potential PET-MAD, 64 runs (160 atoms): 2,253 to 5,041 s each on 4 vCPUs (AMD EPYC, Intel Xeon).", "r²SCAN relaxation, 128 runs (160 atoms): 98 to 742 s each on 16 vCPUs (AMD EPYC, Intel Xeon).", "HSE06 single point, 4 runs (160 atoms): 437 to 565 s each on 16 vCPUs (AMD EPYC)."]}